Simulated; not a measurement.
{"material": "I4/mcm Ni₂B(110) on Fd-3m PrMg₂(111)", "family": "joints between two conductors", "design": {"substrate": "PrMg2", "film": "Ni2B", "fit": 1}, "method": "One abrupt interface between two stoichiometric slabs in vacuum, at 0 K, with the film strained to the substrate. Indices are on the axes of each space group's standard setting. Each crystal was relaxed beforehand in r²SCAN+rVV10 in VASP. The learned potential PET-MAD ranked its faces and endings, and with D3 chose the arrangement, and but for magnetic metals and some other magnets set the film's thinning and inner displacements and each slab's far face, which DFT holds as they are. r²SCAN+rVV10 in our DFT code (PAW, 480 eV, dipole correction) relaxed up to 6 Å on each side of the interface, and the same atoms of each slab alone, for up to three pairs of endings. The values are those of the pair with the highest work of separation less the cost of its two cuts, which is the potential's less what the bare slabs gain in DFT.", "check_against_measurements": {"summary": "The works were compared with published values for 30 pairs. The 6 pairs of solid elements, whose values rest on estimated surface energies, were 0.27 J/m² off (root mean square), but the 24 of a metal on a carbide, nitride or boride, mostly measured as liquid drops and then raised by 28% (the median by which the solid metals' calculated surface energies exceed their liquids' measured surface tensions), were 1.3 J/m² too high on average, and their differences hardly beat predicting none (1.15 against 1.26 J/m²). The work functions of 41 faces, nearly all of elements, were 0.31 eV off, and 0.11 eV too low on average. Works between other compounds, and the distance, are unchecked. About a fifth of the library was added after this comparison: most of its magnets, ordered alloys and semimetals, every crystal of over 24 atoms, and those with Pr, Nd or a noble gas.", "properties": {"work of separation": {"bar": "missed, with an error in a change of 1.18 J/m², against a bar of 0.45 and 1.44 for predicting no change", "least_change_taken_as_resolved": "1.45 J/m²"}, "contact potential": {"bar": "missed, with an error in a change of 0.41 eV, against a bar of 0.30 and 0.82 for predicting no change", "least_change_taken_as_resolved": "0.45 eV"}}}, "warnings": ["The 4f electrons of Pr are held in the core, as for a trivalent atom, by pslibrary's PAW files with an added f projector that was set by agreement with VASP.", "Nothing tests how far the two crystals would react in time, or whether this interface could be grown. Other faces, endings or oxygen contents can give very different values."], "caution": "Some of these results are doubtful; see the notes after them.", "substrate": {"formula": "PrMg2", "space_group": "Fd-3m", "lattice_lengths_A": [8.689, 8.689, 8.689], "face": "(111)", "cells_in_the_ending": 1, "outer_planes_before_relaxing": "Pr, Mg at 0.6 Å, Pr at 1.3 Å", "on_the_relaxed_bare_face": "each element's outermost atom lies at a depth of 0.0 Å for Pr and 0.3 Å for Mg", "bare_work_function_eV": 3.24}, "film": {"formula": "Ni2B", "space_group": "I4/mcm", "lattice_lengths_A": [4.922, 4.922, 4.195], "face": "(110)", "cells_in_the_ending": 1, "outer_planes_before_relaxing": "Ni₂, Ni at 1.2 Å, B₂ at 1.7 Å, Ni at 2.3 Å", "on_the_relaxed_bare_face": "each element's outermost atom lies at a depth of 0.0 Å for Ni and 1.6 Å for B", "note": "The lattice lengths are the unstrained crystal's, and the bare levels the strained film's.", "bare_work_function_eV": 4.81}, "fit": "7 cells of Ni₂B(110) on 3 of PrMg₂(111), with [1-12] along [1-21], in 98.1 Å² and 222 atoms; the film is strained by +0.1% and −4.1% in the plane and +1.9% along its normal", "values": {"work_of_separation_J_per_m2": 3.62, "shortest_distance_across_A": 2.52, "contact_potential_eV": 1.56}, "standard_errors": {}, "definitions": {"work_of_separation_J_per_m2": "The energy to part the interface into two relaxed slabs, with the film still strained.", "shortest_distance_across_A": "The shortest distance between an atom of the substrate and one of the film.", "contact_potential_eV": "The film's work function less the substrate's, on the bare faces that join."}, "search": ["the learned potential PET-MAD, with D3's dispersion, relaxed 32 placings of 4 pairs of endings, and has a work of separation of 3.76 J/m² for this one", "PrMg₂ ends, before relaxing and in one cell of its face, in Pr, Mg at 0.6 Å, Pr at 1.3 Å", "Ni₂B ends, before relaxing and in one cell of its face, in Ni₂, Ni at 1.2 Å, B₂ at 1.7 Å, Ni at 2.3 Å", "the potential has no spin, and was given La in place of Pr"], "other_endings": ["in the same DFT with Ni₂B ending in Ni, B₂ at 0.6 Å, Ni at 1.1 Å, Ni₂ at 2.3 Å, which ranks 0.29 J/m² behind: contact potential +1.43 eV and work of separation 3.32 J/m², with a bare work function of 4.67 eV for Ni₂B and Ni–Mg nearest across (its joined cell's furthest atom, of Pr, moved 0.95 Å)", "in the same DFT with PrMg₂ ending in Mg₃, Pr at 1.9 Å, Mg at 2.5 Å, which ranks 0.34 J/m² behind: contact potential +0.93 eV and work of separation 3.28 J/m², with a bare work function of 3.87 eV for PrMg₂ and Ni–Mg nearest across (its joined cell's furthest atom, of Pr, moved 1.80 Å; less sure, for a rearranged joined cell)"], "bonding": "shortest distance across 2.52 Å (Ni–Mg, the film's atom first); contacts within 1.17 times their covalent radii and 0.7 Å of both atoms' shortest: Ni–Mg 18.4 per nm² at 2.52–3.09 Å, Ni–Pr 30.6 per nm² at 2.73–3.44 Å", "structure": {"cell_A": [[0.0, 10.642, 0.0], [-9.216, -5.321, 0.0], [0.0, 0.0, 40.96]], "symbols": "Mg Mg Mg Pr Mg Pr Mg Mg Mg Pr Mg Pr Mg Mg Mg Pr Mg Pr Mg Mg Mg Pr Mg Pr Mg Mg Mg Pr Mg Pr Mg Mg Mg Pr Mg Pr Mg Mg Mg Pr Mg Pr Mg Mg Mg Pr Mg Pr Mg Mg Mg Pr Mg Pr Ni B B Ni Ni Ni Ni B B Ni Ni Ni Ni B B Ni Ni Ni Ni B B Ni Ni Ni Ni B B Ni Ni Ni Ni B B Ni Ni Ni Ni B B Ni Ni Ni Ni B B Ni Ni Ni Ni B B Ni Ni Ni Ni B B Ni Ni Ni Ni B B Ni Ni Ni Ni B B Ni Ni Ni Ni B B Ni Ni Ni Ni B B Ni Ni Ni Ni B B Ni Ni Ni Ni B B Ni Ni Ni Ni B B Ni Ni Ni Ni B B Ni Ni Ni Ni B B Ni Ni Ni Ni B B Ni Ni Ni Ni B B Ni Ni Ni Ni B B Ni Ni Ni Ni B B Ni Ni Ni Ni B B Ni Ni Ni Ni B B Ni Ni Ni Ni B B Ni Ni Ni Ni B B Ni Ni Ni Ni B B Ni Ni Ni", "substrate_atoms": 54, "positions_from_the_learned_potential_A": [[-1.56, 0.88, 6.69], [-4.61, 0.89, 6.69], [-3.08, 3.53, 6.7], [-6.16, 3.54, 8.51], [-3.08, 1.77, 9.16], [-6.15, 0.0, 9.71], [-4.61, 2.66, 11.65], [-7.68, 2.66, 11.65], [-3.07, -0.0, 11.65], [-6.14, -0.0, 13.53], [-6.14, 3.55, 14.16], [-3.07, 1.78, 14.82], [-7.61, 4.47, 16.81], [-4.58, 4.53, 16.5], [-6.18, 1.71, 16.64], [-3.08, 1.78, 17.9], [-2.48, 6.2, 19.88], [-5.13, 3.35, 19.6], [-4.63, 6.2, 6.69], [-7.69, -4.44, 6.69], [-6.16, -1.79, 6.7], [-0.01, 3.54, 8.51], [-6.15, 7.09, 9.16], [-0.01, 0.0, 9.71], [-7.68, -2.66, 11.65], [-1.54, 2.66, 11.65], [-6.14, 5.32, 11.65], [-0.0, 0.0, 13.53], [-0.0, 3.55, 14.16], [-6.15, -3.54, 14.82], [-1.58, 4.51, 16.65], [-7.69, -0.95, 16.8], [-9.15, -3.61, 16.51], [-6.14, -3.53, 19.4], [-7.13, 0.08, 19.87], [-0.71, 2.8, 19.6], [-7.7, 0.88, 6.69], [-1.54, 6.21, 6.69], [-0.01, 8.85, 6.7], [-3.09, -1.78, 8.51], [-0.01, 7.09, 9.16], [-3.08, 5.32, 9.71], [-1.54, 7.98, 11.65], [-4.61, 7.98, 11.65], [-0.0, 5.32, 11.65], [-3.07, 5.32, 13.53], [-3.07, 8.87, 14.16], [-9.22, 1.78, 14.93], [-4.69, -0.91, 16.51], [-1.45, 9.76, 16.65], [-3.12, 7.15, 16.81], [-9.2, 1.78, 18.18], [-8.79, 4.42, 19.87], [-3.35, -0.77, 19.6], [-3.5, -0.49, 34.27], [-5.48, -0.11, 33.71], [-4.16, 1.41, 33.71], [-6.14, 1.79, 33.16], [-2.63, -1.24, 31.94], [-4.37, 0.27, 31.94], [-6.13, 1.79, 30.8], [-4.16, 1.41, 30.19], [-5.48, -0.11, 30.19], [-3.5, -0.49, 29.59], [-5.26, 1.04, 28.42], [-7.01, 2.55, 28.42], [-3.5, -0.49, 27.25], [-5.48, -0.11, 26.65], [-4.16, 1.41, 26.65], [-6.13, 1.79, 26.05], [-2.62, -1.25, 24.88], [-4.37, 0.27, 24.88], [-6.14, 1.8, 23.72], [-4.14, 1.42, 23.1], [-5.46, -0.1, 23.14], [-3.48, -0.5, 22.44], [-5.25, 1.02, 21.44], [-7.05, 2.53, 21.36], [-2.18, 6.35, 34.27], [-4.16, 6.73, 33.71], [-2.84, 8.25, 33.71], [-4.82, -2.01, 33.16], [-1.31, 5.6, 31.94], [-3.06, 7.11, 31.94], [-4.82, -2.01, 30.8], [-2.84, 8.25, 30.19], [-4.16, 6.73, 30.19], [-2.18, 6.35, 29.59], [-3.94, 7.88, 28.42], [-5.69, -1.25, 28.42], [-2.18, 6.35, 27.25], [-4.16, 6.73, 26.65], [-2.84, 8.25, 26.65], [-4.81, -2.01, 26.06], [-1.31, 5.6, 24.88], [-3.05, 7.11, 24.89], [-4.8, -2.02, 23.73], [-2.81, 8.26, 23.12], [-4.17, 6.71, 23.16], [-2.18, 6.35, 22.45], [-3.94, 7.84, 21.43], [-5.66, -1.28, 21.45], [-0.87, 2.55, 34.27], [-2.84, 2.93, 33.71], [-1.52, 4.45, 33.71], [-3.5, 4.83, 33.16], [-9.21, -3.52, 31.94], [-1.74, 3.31, 31.94], [-3.5, 4.83, 30.8], [-1.53, 4.45, 30.19], [-2.84, 2.93, 30.19], [-0.87, 2.55, 29.59], [-2.62, 4.08, 28.42], [-4.38, 5.59, 28.42], [-0.87, 2.55, 27.25], [-2.84, 2.93, 26.65], [-1.53, 4.45, 26.65], [-3.5, 4.83, 26.06], [-9.21, -3.52, 24.89], [-1.75, 3.31, 24.87], [-3.51, 4.82, 23.74], [-1.52, 4.46, 23.1], [-2.86, 2.91, 23.1], [-0.86, 2.57, 22.44], [-2.64, 4.08, 21.44], [-4.41, 5.57, 21.44], [-6.13, -3.53, 34.27], [-8.11, -3.15, 33.71], [-6.79, -1.63, 33.71], [-8.77, -1.25, 33.16], [-5.26, 6.36, 31.94], [-7.01, -2.77, 31.94], [-8.77, -1.25, 30.8], [-6.79, -1.63, 30.19], [-8.11, -3.15, 30.19], [-6.13, -3.53, 29.59], [-7.89, -2.0, 28.42], [-0.43, 4.83, 28.42], [-6.13, -3.53, 27.25], [-8.11, -3.15, 26.65], [-6.79, -1.63, 26.65], [-8.77, -1.25, 26.05], [-5.26, 6.36, 24.89], [-7.0, -2.77, 24.89], [-8.77, -1.23, 23.72], [-6.78, -1.62, 23.16], [-8.1, -3.13, 23.14], [-6.13, -3.53, 22.42], [-7.87, -1.97, 21.43], [-0.42, 4.88, 21.36], [-4.82, 3.31, 34.27], [-6.79, 3.69, 33.71], [-5.47, 5.21, 33.71], [-7.45, 5.59, 33.16], [-3.95, 2.56, 31.94], [-5.69, 4.07, 31.94], [-7.45, 5.59, 30.8], [-5.48, 5.21, 30.19], [-6.79, 3.69, 30.19], [-4.82, 3.31, 29.59], [-6.57, 4.84, 28.42], [-8.33, -4.29, 28.42], [-4.82, 3.31, 27.25], [-6.79, 3.69, 26.65], [-5.47, 5.21, 26.65], [-7.45, 5.59, 26.06], [-3.95, 2.56, 24.88], [-5.69, 4.06, 24.88], [-7.45, 5.6, 23.74], [-5.49, 5.2, 23.14], [-6.81, 3.67, 23.11], [-4.83, 3.31, 22.43], [-6.62, 4.85, 21.42], [-8.32, -4.25, 21.44], [-8.77, 4.07, 34.27], [-1.53, -0.87, 33.71], [-0.21, 0.65, 33.71], [-2.19, 1.03, 33.16], [-7.9, 3.32, 31.94], [-0.42, 10.15, 31.94], [-2.18, 1.03, 30.8], [-0.21, 0.65, 30.19], [-1.53, -0.87, 30.19], [-8.77, 4.07, 29.59], [-1.31, 0.28, 28.42], [-3.06, 1.79, 28.42], [-8.77, 4.07, 27.25], [-1.53, -0.87, 26.65], [-0.21, 0.65, 26.65], [-2.18, 1.03, 26.05], [-7.9, 3.32, 24.88], [-0.42, 10.15, 24.88], [-2.19, 1.04, 23.71], [-0.2, 0.67, 23.14], [-1.52, 9.76, 23.11], [-8.77, 4.07, 22.44], [-1.3, 0.3, 21.44], [-3.06, 1.79, 21.3], [-7.45, 0.27, 34.27], [-0.21, 5.97, 33.71], [-8.11, 2.17, 33.71], [-0.87, 7.87, 33.16], [-6.58, -0.48, 31.94], [-8.32, 1.03, 31.94], [-0.87, 7.87, 30.8], [-8.11, 2.17, 30.19], [-0.21, 5.97, 30.19], [-7.45, 0.27, 29.59], [-9.21, 1.8, 28.42], [-1.74, 8.63, 28.42], [-7.45, 0.27, 27.25], [-0.21, 5.97, 26.65], [-8.11, 2.17, 26.65], [-0.87, 7.87, 26.06], [-6.58, -0.48, 24.89], [-8.32, 1.03, 24.88], [-0.85, 7.87, 23.73], [-8.13, 2.16, 23.1], [-0.2, 6.01, 23.1], [-7.45, 0.28, 22.43], [-9.21, 1.8, 21.28], [-1.71, 8.6, 21.38]], "relaxed_positions_A": [[-1.56, 0.88, 6.69], [-4.61, 0.89, 6.69], [-3.08, 3.53, 6.7], [-6.16, 3.54, 8.51], [-3.08, 1.77, 9.16], [-6.15, 0.0, 9.71], [-4.61, 2.66, 11.65], [-7.68, 2.66, 11.65], [-3.07, 0.0, 11.65], [-6.14, 0.0, 13.53], [-6.14, 3.55, 14.16], [-3.08, 1.79, 14.66], [-7.6, 4.47, 16.84], [-4.58, 4.51, 16.51], [-6.19, 1.71, 16.68], [-3.08, 1.76, 17.88], [-2.56, 6.16, 19.88], [-5.16, 3.42, 19.65], [-4.63, 6.2, 6.69], [-7.69, -4.44, 6.69], [-6.16, -1.79, 6.7], [-0.01, 3.54, 8.51], [-6.15, 7.09, 9.16], [-0.01, 0.0, 9.71], [-7.68, -2.66, 11.65], [-1.54, 2.66, 11.65], [-6.14, 5.32, 11.65], [0.0, 0.0, 13.53], [0.0, 3.55, 14.16], [-6.16, -3.55, 14.8], [-1.57, 4.48, 16.65], [-7.69, -0.98, 16.83], [-9.18, -3.61, 16.52], [-6.14, -3.51, 19.48], [-7.0, 0.03, 19.84], [-0.64, 2.79, 19.65], [-7.7, 0.88, 6.69], [-1.54, 6.21, 6.69], [-0.01, 8.85, 6.7], [-3.09, -1.78, 8.51], [-0.01, 7.09, 9.16], [-3.08, 5.32, 9.71], [-1.54, 7.98, 11.65], [-4.61, 7.98, 11.65], [0.0, 5.32, 11.65], [-3.07, 5.32, 13.53], [-3.07, 8.87, 14.16], [-9.23, 1.77, 14.8], [-4.68, -0.9, 16.53], [-1.46, 9.74, 16.68], [-3.13, 7.15, 16.84], [-9.19, 1.74, 18.35], [-8.82, 4.52, 19.86], [-3.37, -0.84, 19.65], [-3.5, -0.49, 34.33], [-5.48, -0.1, 33.78], [-4.16, 1.42, 33.77], [-6.14, 1.79, 33.22], [-2.63, -1.24, 32.0], [-4.38, 0.27, 32.0], [-6.14, 1.8, 30.86], [-4.16, 1.42, 30.25], [-5.48, -0.1, 30.25], [-3.5, -0.48, 29.65], [-5.26, 1.04, 28.48], [-7.01, 2.55, 28.48], [-3.5, -0.48, 27.32], [-5.48, -0.1, 26.71], [-4.16, 1.42, 26.71], [-6.13, 1.8, 26.11], [-2.62, -1.24, 24.94], [-4.37, 0.28, 24.94], [-6.14, 1.8, 23.77], [-4.14, 1.42, 23.15], [-5.47, -0.09, 23.19], [-3.49, -0.49, 22.48], [-5.24, 1.02, 21.47], [-7.05, 2.53, 21.43], [-2.19, 6.36, 34.33], [-4.16, 6.74, 33.78], [-2.84, 8.26, 33.77], [-4.82, -2.01, 33.22], [-1.32, 5.6, 32.0], [-3.06, 7.11, 32.0], [-4.82, -2.0, 30.86], [-2.85, 8.26, 30.25], [-4.16, 6.74, 30.25], [-2.19, 6.36, 29.65], [-3.94, 7.88, 28.48], [-5.69, -1.25, 28.48], [-2.19, 6.36, 27.32], [-4.16, 6.74, 26.71], [-2.84, 8.26, 26.71], [-4.82, -2.0, 26.12], [-1.31, 5.6, 24.93], [-3.06, 7.11, 24.95], [-4.81, -2.01, 23.78], [-2.82, 8.26, 23.18], [-4.16, 6.72, 23.23], [-2.18, 6.35, 22.47], [-3.94, 7.83, 21.49], [-5.65, -1.29, 21.51], [-0.87, 2.55, 34.33], [-2.84, 2.94, 33.78], [-1.53, 4.46, 33.77], [-3.5, 4.84, 33.22], [-9.22, -3.52, 32.0], [-1.74, 3.31, 32.0], [-3.5, 4.84, 30.86], [-1.53, 4.46, 30.25], [-2.84, 2.94, 30.25], [-0.87, 2.56, 29.65], [-2.63, 4.08, 28.48], [-4.38, 5.6, 28.48], [-0.87, 2.56, 27.32], [-2.84, 2.94, 26.71], [-1.53, 4.46, 26.71], [-3.5, 4.84, 26.11], [-9.21, -3.51, 24.94], [-1.75, 3.32, 24.93], [-3.51, 4.82, 23.78], [-1.52, 4.47, 23.16], [-2.86, 2.91, 23.15], [-0.87, 2.58, 22.48], [-2.64, 4.08, 21.46], [-4.41, 5.58, 21.5], [-6.14, -3.53, 34.33], [-8.11, -3.14, 33.78], [-6.79, -1.62, 33.77], [-8.77, -1.25, 33.22], [-5.27, 6.36, 32.0], [-7.01, -2.77, 32.0], [-8.77, -1.24, 30.86], [-6.79, -1.62, 30.25], [-8.11, -3.14, 30.25], [-6.14, -3.52, 29.65], [-7.89, -2.0, 28.48], [-0.43, 4.84, 28.48], [-6.14, -3.52, 27.32], [-8.11, -3.14, 26.71], [-6.79, -1.62, 26.71], [-8.77, -1.24, 26.11], [-5.26, 6.36, 24.95], [-7.01, -2.77, 24.95], [-8.77, -1.22, 23.77], [-6.78, -1.61, 23.22], [-8.11, -3.12, 23.2], [-6.14, -3.53, 22.47], [-7.87, -1.96, 21.48], [-0.42, 4.89, 21.42], [-4.82, 3.31, 34.33], [-6.79, 3.7, 33.78], [-5.48, 5.22, 33.77], [-7.45, 5.6, 33.22], [-3.95, 2.56, 32.0], [-5.69, 4.07, 32.0], [-7.45, 5.6, 30.86], [-5.48, 5.22, 30.25], [-6.79, 3.7, 30.25], [-4.82, 3.32, 29.65], [-6.58, 4.84, 28.48], [-8.33, -4.29, 28.48], [-4.82, 3.32, 27.32], [-6.79, 3.7, 26.71], [-5.48, 5.22, 26.71], [-7.45, 5.6, 26.12], [-3.94, 2.56, 24.93], [-5.7, 4.07, 24.94], [-7.46, 5.6, 23.79], [-5.5, 5.2, 23.19], [-6.81, 3.68, 23.17], [-4.83, 3.3, 22.46], [-6.63, 4.85, 21.47], [-8.32, -4.24, 21.5], [-8.77, 4.07, 34.33], [-1.53, -0.86, 33.78], [-0.21, 0.66, 33.77], [-2.19, 1.03, 33.22], [-7.9, 3.32, 32.0], [-0.43, 10.15, 32.0], [-2.19, 1.04, 30.86], [-0.21, 0.66, 30.25], [-1.53, -0.86, 30.25], [-8.77, 4.08, 29.65], [-1.31, 0.28, 28.48], [-3.06, 1.79, 28.48], [-8.77, 4.08, 27.32], [-1.53, -0.86, 26.71], [-0.21, 0.66, 26.71], [-2.19, 1.04, 26.11], [-7.9, 3.32, 24.94], [-0.43, 10.16, 24.93], [-2.19, 1.05, 23.77], [-0.21, 0.66, 23.19], [-1.52, 9.77, 23.17], [-8.77, 4.07, 22.45], [-1.32, 0.32, 21.49], [-3.07, 1.8, 21.32], [-7.45, 0.27, 34.33], [-0.21, 5.98, 33.78], [-8.11, 2.18, 33.77], [-0.87, 7.88, 33.22], [-6.58, -0.48, 32.0], [-8.33, 1.03, 32.0], [-0.87, 7.88, 30.86], [-8.11, 2.18, 30.25], [-0.21, 5.98, 30.25], [-7.45, 0.28, 29.65], [-9.21, 1.8, 28.48], [-1.74, 8.64, 28.48], [-7.45, 0.28, 27.32], [-0.21, 5.98, 26.71], [-8.11, 2.18, 26.71], [-0.87, 7.88, 26.11], [-6.58, -0.47, 24.95], [-8.32, 1.04, 24.94], [-0.85, 7.87, 23.78], [-8.13, 2.17, 23.16], [-0.2, 6.01, 23.17], [-7.45, 0.29, 22.44], [-9.22, 1.81, 21.31], [-1.71, 8.61, 21.45]], "largest_force_eV_per_A": 0.079}, "notes_on_the_results": {"warnings": ["The joined cell has rearranged, moving an atom of Mg in PrMg₂ by 1.2 Å, and another search could end elsewhere."]}, "run_times": ["structure search with the learned potential PET-MAD and D3 (222 atoms): 595 s on 16 vCPUs (AMD EPYC).", "r²SCAN+rVV10 relaxation of a slab in our DFT code, 7 runs (54 to 222 atoms): 25 to 1,632 s each on 16 vCPUs (AMD EPYC, Intel Xeon).", "r²SCAN+rVV10 single point of a slab in our DFT code, 3 runs (222 atoms): 433 to 718 s each on 60 vCPUs (Intel Xeon).", "r²SCAN+rVV10 single point of a slab in our DFT code, 4 runs (54 to 168 atoms): 29 to 323 s each on 16 vCPUs (AMD EPYC)."]}